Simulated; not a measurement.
{"formula": "W(PO4)F", "space_group": "C2/c", "property": "surface energy and band edges", "of": {"face": "(1 1 0)", "terminations": ["half a plane of F, with half a plane of W at 0.78 Å, half a plane of F at 1.55 Å and O at 2.00 Å beneath it as cut", "half a plane of F, with half a plane of W at 0.78 Å, half a plane of F at 1.55 Å and O at 2.00 Å beneath it as cut"]}, "method": {"name": "r²SCAN+U (U = 3 eV on W) on a slab", "program": "dft"}, "notes": ["The cut isn't flat, but goes round some atoms.", "The cut breaks 5.2 W–O (1.99 to 2.00 Å) and 2.6 W–F (2.06 Å) bonds per nm², for the two new faces together.", "The slab's two sides end in the same planes, but their atoms may lie differently, so its energy and stress are their means, and any pair of numbers has one for each.", "The slab is bare and stoichiometric. A learned potential (PET-OMat) chose its cut and starting positions, from which r²SCAN+U relaxed it, with its middle held.", "The values leave out spin–orbit coupling.", "The remaining notes are on the crystal's structure and ground state.", "The gap in r²SCAN+U may be too narrow, but a U on Mo or W can also open a gap in a crystal that is really a metal.", "The magnetic orders were compared without spin–orbit coupling, which is strong on W, and can change which is lowest.", "r²SCAN+U can choose the wrong magnetic order, or give one to a crystal that really has none."], "caution": "Some of these results are doubtful; see the notes after them.", "structure": {"cell": {"a": 7.1, "b": 7.883, "c": 7.542, "beta": 116.7}, "sites": [["W", "4c", 0.25, 0.25, 0], ["P", "4e", 0, 0.0899, 0.25], ["O", "8f", 0.048, 0.203, 0.1107], ["O", "8f", 0.193, 0.0203, 0.875], ["F", "4e", 0, 0.6566, 0.25]], "relaxed_in": "r²SCAN+U (U = 3 eV on W)", "starting_structure": "a calculated one from the Alexandria database", "slab": {"atoms": 84, "thickness_A": 14.8, "surface_cell": {"a": 7.54, "b": 10.61, "gamma": 72.6}}}, "values": {"mean_surface_energy_J_per_m2": null, "ionisation_energy_eV": null, "electron_affinity_eV": null}, "ground_state": {"method": "r²SCAN+U", "program": "dft", "energy_above_hull_meV_per_atom": 0, "magnetic_order": "antiferromagnetic"}, "notes_on_the_results": {"notes": ["More than 3.5 Å below the face, neighbouring atoms move 0.7 Å against each other as the slab relaxes, so it may no longer be a piece of this crystal. So its figures are unreliable, and none is given as a value.", "In the slab, the orbitals that have a U started from the crystal's own filling. The free atoms were slightly shaken. Some or all of the outer W ions ended in another filling than the crystal's. The outer ions' other fillings weren't searched, and one may lie lower.", "The remaining notes are on the crystal's structure and ground state.", "The crystal's relaxation began in space group P-1 with 14 atoms in the primitive cell, and ended within 0.03 Å of the higher symmetry of space group C2/c.", "In rougher runs, whose k-points may differ, another magnetic order lies only 2.8 meV per W above the one that is given, and has a gap in r²SCAN+U that is about 0.3 eV narrower."], "on_the_method": {"known_error": "None applies, since it gives no value."}}, "run_times": {"this_property": ["The learned potential PET-OMat, first guess at the structure, which DFT may not use (28 atoms): 10 s on 4 vCPUs (Intel Xeon).", "The learned potential PET-OMat, screening and relaxations of candidate slabs, 4 runs: from 2.8 min (at most 96 atoms, 1 face) to 8.6 min (at most 200 atoms, 4 faces) on 16 vCPUs (Intel Xeon), summing to 24 min.", "r²SCAN+U relaxation in a fixed cell, 10 runs (spin-polarised): from 38 s (28 atoms, 30 k-points, 6 steps) to 9.5 min (84 atoms, 6 k-points, cell with vacuum, 16 steps) on 16 vCPUs, summing to 46 min.", "r²SCAN+U single point, 14 runs (spin-polarised): from 12 s (28 atoms, 30 k-points) to 2.9 min (140 atoms, 6 k-points, cell with vacuum) on 16 vCPUs (AMD EPYC), summing to 15 min.", "r²SCAN+U single point with band energies, 4 runs (spin-polarised): from 10 s (28 atoms, 3×3×3 k-mesh, bands at 1 k-point) to 6.9 min (140 atoms, 6 k-points, bands at 17 k-points, cell with vacuum) on 16 vCPUs (AMD EPYC), summing to 17 min.", "HSE06 single point with band energies, 2 runs (28 atoms, 3×3×3 k-mesh, bands at 2 k-points, spin-polarised): 64 to 67 s each on 16 vCPUs (AMD EPYC).", "PBEsol+U single point, 2 runs (28 atoms, 8 k-points, spin-polarised): 16 s each on 4 vCPUs (AMD EPYC).", "PBEsol+U search for the lowest filling of the orbitals (28 atoms, 8 k-points, spin-polarised, light settings): 1.7 min on 4 vCPUs (AMD EPYC).", "HSE06 single point, 2 runs (84 atoms, 4 k-points, spin-polarised, cell with vacuum): 76 to 80 min each on 32 vCPUs (AMD EPYC).", "HSE06 single point (56 atoms, 4 k-points, spin-polarised, cell with vacuum): 52 min on 16 vCPUs (AMD EPYC).", "Together these used 125 vCPU-hours.", "These runs were for 4 cuts of its faces together."]}}